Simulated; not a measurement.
{"formula": "BaMgF4", "space_group": "Cmc2_1", "property": "the electronic and static permittivities, Born charges and optical vibrations at Γ", "method": {"name": "a repeat of the dielectric response, starting from the crystal as relaxed in r²SCAN", "program": "VASP 6.6.1", "run_in": "r²SCAN", "the_first_calculation_was_run_in": "r²SCAN", "as_run": ["VASP calculated the response to a field from finite fields, and the vibrations at Γ from displacements in r²SCAN, for the crystal as our DFT code relaxed it."], "by_quantity": ["birefringence: r²SCAN, of the electrons alone, at long wavelengths; in size", "refractive index: r²SCAN, of the electrons alone, at long wavelengths"], "the_first_calculation_in_general": "Perturbation theory gives the electronic permittivity and, except in most magnets, the Born charges. Where it can't take the ground state's functional, another stands in. Harmonic vibrations give the ions' part. Against measurements, r²SCAN's electronic permittivity was typically 5% off (HSE06's 2%), at worst 31% high or 66% low, and the top frequency 3%. Across 120 crystals, r²SCAN's static permittivity was typically 4% off below 20, and 21% above. Our DFT code gives the electrons' response and force constants. A repeat uses VASP. Our own scripts take slopes where runs give only forces or Berry phases, impose symmetry and sum rules, find the modes, and apply Gonze and Lee's formulas.", "caveats": ["VASP's response to a field is on a fixed k-mesh, and unlike our DFT code's has no test of its own error."]}, "notes": ["VASP calculated the response to a field from finite fields, and the vibrations at Γ from displacements in r²SCAN, for the crystal as our DFT code relaxed it.", "VASP's response to a field is on a fixed k-mesh, and unlike our DFT code's has no test of its own error. We set its finite fields up to 2.5 times as strong as those from which VASP warns of tunnelling."], "values": {"electronic_permittivity": 2.22, "static_permittivity": 10.5, "refractive_index": 1.488, "birefringence": 0.028, "lowest_optical_vibration_at_Γ_in_cm⁻¹": 56, "highest_vibration_at_Γ_without_the_longitudinal_shift_in_cm⁻¹": 516, "highest_vibration_at_Γ_with_the_longitudinal_shift_in_cm⁻¹": 570}, "structure": {"cell": {"a": 4.126, "b": 14.478, "c": 5.817}, "sites": [["Ba", "4a", 0, 0.1479, 0], ["Mg", "4a", 0, 0.4141, 0.0365], ["F", "4a", 0, 0.079, 0.5452], ["F", "4a", 0, 0.3039, 0.2337], ["F", "4a", 0, 0.333, 0.7719], ["F", "4a", 0, 0.4754, 0.3462]], "relaxed_in": "r²SCAN", "starting_structure": "a measured one from the Crystallography Open Database"}, "notes_on_the_results": {"notes": ["Electronic permittivity ε∞, with the ions held: 2.25 along a, 2.17 along b and 2.23 along c, with a mean of 2.22. Well below the gap and above the vibrations, the mean gives a refractive index of 1.488, and the birefringence is 0.028.", "Born charges in e, as means over directions: Ba +2.62 (principal values +2.33, +2.69 and +2.83), Mg +2.02, F1 −1.13 (principal values −1.28, −1.18 and −0.92), F2 −1.20 (principal values −1.41, −1.21 and −0.99), F3 −1.19 (principal values −1.30, −1.28 and −0.99), F4 −1.12. For a shift and a field along c they are +2.62, +2.08, −1.15, −1.18, −1.28 and −1.08.", "Static permittivity, with the ions free and the cell held: 8.08 along a, 15.1 along b and 8.22 along c, with a mean of 10.5. Of the 8.25 that the ions add to the mean, 3.11 comes from the vibration at 56 cm⁻¹ (kinetic energy 58% Ba and 37% F), 0.79 from that at 159 cm⁻¹ (65% F and 26% Ba) and 0.67 from that at 135 cm⁻¹ (53% F, 32% Ba and 15% Mg). The polar vibrations' mean frequency, weighted by what each adds and taken over inverse squares, is 82 cm⁻¹.", "Optical vibrations at Γ, without the longitudinal shift, run from 56 to 516 cm⁻¹, and number 33. The lowest one's kinetic energy is 58% Ba and 37% F, and the highest one's 66% F and 34% Mg. With the field that a long polar wave brings, the highest frequency in any direction is 570 cm⁻¹, and that vibration's kinetic energy is 51% Mg and 49% F."]}, "run_times": {"this_calculation": ["VASP, r²SCAN finite-field permittivity and Born charges with their ground state (12 atoms, 100 k-points): 25 min on 16 vCPUs (AMD EPYC).", "VASP, r²SCAN forces in one displaced cell for Γ phonons, 24 runs (12 atoms, 48 k-points): 44 s to 1.9 min each on 16 vCPUs, summing to 29 min.", "Together these used 14 vCPU-hours."]}}